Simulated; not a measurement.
{"material": "amorphous Sc₀.₆Ge₀.₄O₁.₂₄N₀.₃₁ on 4H-SiC", "family": "amorphous insulators on GaN and silicon carbide", "design": {"channel": "4H-SiC", "host": "Sc", "guest": "Ge", "share": 0.4, "nitrogen": 0.2}, "what": "one periodic stack of amorphous Sc₀.₆Ge₀.₄O₁.₂₄N₀.₃₁ and 4H-SiC(0001), with two interfaces", "formula": "Sc25C120Ge17H24N15O61Si120", "method": "Quenched from the melt with the learned potential PET-MAD, and partly relaxed in r²SCAN with the channel's inner planes held. The barriers use this stack's line-up, HSE06 edges for the channel, and dielectric-dependent PBE0 edges for the vibrating glass. The channel is two mirrored halves, whose backs are capped with hydrogen and face each other across a gap.", "check_against_measurements": {"summary": "Barriers for holes were compared with 18 photoemission values from three groups, mostly of simple oxides on GaN. A change of insulator within one group's values was 0.63 eV off, against 1.03 eV for predicting no change, but among the metal oxides alone it was hardly better than predicting no change. Barriers for electrons failed the same check (1.6 eV off, no better than no change), and oxynitrides, the interface's own dipole and the other properties are unchecked.", "properties": {"barrier for holes": {"bar": "missed, with an error in a change of 0.63 eV, where 0.5 was allowed and predicting no change gives 1.03", "least_change_taken_as_resolved": "0.65 eV"}}, "failed": {"barrier for electrons": "an error in a change of 1.63 eV, against a bar of 0.50 and 1.60 for predicting no change"}}, "known_limit": "Against 12 measured cases on GaN and SiC, ten of this method's conduction edges were within about 0.8 eV, as often high as low. MgO's was about 3 eV too low, and that of an oxide of Al and Ti 1.5 eV too high. So a change in the barrier for electrons between insulators was no better than predicting none.", "caveats": ["By our own rule, a cell is partly crystallised if its cations' strongest Bragg peak is over half a perfect crystal's. Glassy ones have 0.15 to 0.4 of it, and some lie between.", "The hybrid's gaps of these glasses can miss those of real films by about 2 eV either way. Silica's is 9.9 eV against a measured 8.9 (Afanas'ev and Stesmans, 2000), and MgO's barriers on GaN are 2.3 eV for holes and 0.1 for electrons, against a measured 1.2 and 2.8 (Supardan and colleagues, 2019)."], "quench_ps": 13.8, "partly_crystallised": false, "strongest_bragg_peak_of_the_cations": 0.466, "barriers_ev": {"electrons": 0.204, "holes": 1.381}, "r2scan_gap_at_one_k_point_ev": 2.686, "largest_force_left_ev_angstrom": 0.097, "structure_from_learned_potential": {"lattice_angstrom": [[9.228, 5.328, 0.0], [-9.228, 5.328, 0.0], [0.0, 0.0, 45.683]], "sites_fractional": [["Si", 0.998, 0.5029, 0.6007], ["Si", 0.1678, 0.835, 0.6007], ["Si", 0.9946, 0.0009, 0.5989], ["Si", 0.1662, 0.3343, 0.6006], ["Si", 0.3328, 0.669, 0.599], ["Si", 0.331, 0.1663, 0.5994], ["Si", 0.4997, 0.5034, 0.6008], ["Si", 0.6661, 0.8338, 0.5985], ["Si", 0.5051, 0.0026, 0.5994], ["Si", 0.6651, 0.3341, 0.6004], ["Si", 0.835, 0.6689, 0.6007], ["Si", 0.8325, 0.1711, 0.5991], ["C", 0.1657, 0.6682, 0.5864], ["C", 0.335, 0.0008, 0.5867], ["C", 0.1651, 0.1671, 0.5858], ["C", 0.3338, 0.5019, 0.5863], ["C", 0.4995, 0.8338, 0.5855], ["C", 0.4986, 0.3358, 0.5872], ["C", 0.6672, 0.6665, 0.5865], ["C", 0.8297, 0.0022, 0.5852], ["C", 0.6663, 0.1701, 0.5854], ["C", 0.8314, 0.5014, 0.5865], ["C", 0.0006, 0.8344, 0.5866], ["C", 0.0008, 0.3368, 0.5866], ["Si", 0.1662, 0.6667, 0.5449], ["Si", 0.3334, 0.9999, 0.545], ["Si", 0.1664, 0.1669, 0.5448], ["Si", 0.3335, 0.5001, 0.5449], ["Si", 0.4998, 0.8335, 0.5444], ["Si", 0.4998, 0.334, 0.5452], ["Si", 0.6666, 0.6661, 0.5449], ["Si", 0.8328, 0.0006, 0.5444], ["Si", 0.6666, 0.1674, 0.5445], ["Si", 0.8329, 0.5001, 0.5451], ["Si", 0.0002, 0.8331, 0.5451], ["Si", 0.0003, 0.3342, 0.5451], ["C", 0.1667, 0.5, 0.5311], ["C", 0.3333, 0.8333, 0.5311], ["C", 0.1667, 1.0, 0.5311], ["C", 0.3333, 0.3333, 0.5311], ["C", 0.5, 0.6667, 0.5311], ["C", 0.5, 0.1667, 0.5311], ["C", 0.6667, 0.5, 0.5311], ["C", 0.8333, 0.8333, 0.5311], ["C", 0.6667, 1.0, 0.5311], ["C", 0.8333, 0.3333, 0.5311], ["C", 0.0, 0.6667, 0.5311], ["C", 0.0, 0.1667, 0.5311], ["Si", 0.1667, 0.5, 0.4896], ["Si", 0.3333, 0.8333, 0.4896], ["Si", 0.1667, 1.0, 0.4896], ["Si", 0.3333, 0.3333, 0.4896], ["Si", 0.5, 0.6667, 0.4896], ["Si", 0.5, 0.1667, 0.4896], ["Si", 0.6667, 0.5, 0.4896], ["Si", 0.8333, 0.8333, 0.4896], ["Si", 0.6667, 1.0, 0.4896], ["Si", 0.8333, 0.3333, 0.4896], ["Si", 0.0, 0.6667, 0.4896], ["Si", 0.0, 0.1667, 0.4896], ["C", 0.1667, 0.6667, 0.4758], ["C", 0.3333, 0.0, 0.4758], ["C", 0.1667, 0.1667, 0.4758], ["C", 0.3333, 0.5, 0.4758], ["C", 0.5, 0.8333, 0.4758], ["C", 0.5, 0.3333, 0.4758], ["C", 0.6667, 0.6667, 0.4758], ["C", 0.8333, 0.0, 0.4758], ["C", 0.6667, 0.1667, 0.4758], ["C", 0.8333, 0.5, 0.4758], ["C", 0.0, 0.8333, 0.4758], ["C", 0.0, 0.3333, 0.4758], ["Si", 0.1667, 0.6667, 0.4345], ["Si", 0.3333, 0.0, 0.4345], ["Si", 0.1667, 0.1667, 0.4345], ["Si", 0.3333, 0.5, 0.4345], ["Si", 0.5, 0.8333, 0.4345], ["Si", 0.5, 0.3333, 0.4345], ["Si", 0.6667, 0.6667, 0.4345], ["Si", 0.8333, 0.0, 0.4345], ["Si", 0.6667, 0.1667, 0.4345], ["Si", 0.8333, 0.5, 0.4345], ["Si", 0.0, 0.8333, 0.4345], ["Si", 0.0, 0.3333, 0.4345], ["C", 1.0, 0.5, 0.4209], ["C", 0.1667, 0.8333, 0.4209], ["C", 0.0, 0.0, 0.4209], ["C", 0.1667, 0.3333, 0.4209], ["C", 0.3333, 0.6667, 0.4209], ["C", 0.3333, 0.1667, 0.4209], ["C", 0.5, 0.5, 0.4209], ["C", 0.6667, 0.8333, 0.4209], ["C", 0.5, 1.0, 0.4209], ["C", 0.6667, 0.3333, 0.4209], ["C", 0.8333, 0.6667, 0.4209], ["C", 0.8333, 0.1667, 0.4209], ["Si", 1.0, 0.5, 0.3794], ["Si", 0.1667, 0.8333, 0.3794], ["Si", 0.0, 0.0, 0.3794], ["Si", 0.1667, 0.3333, 0.3794], ["Si", 0.3333, 0.6667, 0.3794], ["Si", 0.3333, 0.1667, 0.3794], ["Si", 0.5, 0.5, 0.3794], ["Si", 0.6667, 0.8333, 0.3794], ["Si", 0.5, 1.0, 0.3794], ["Si", 0.6667, 0.3333, 0.3794], ["Si", 0.8333, 0.6667, 0.3794], ["Si", 0.8333, 0.1667, 0.3794], ["C", 0.1667, 0.6667, 0.3656], ["C", 0.3333, 0.0, 0.3656], ["C", 0.1667, 0.1667, 0.3656], ["C", 0.3333, 0.5, 0.3656], ["C", 0.5, 0.8333, 0.3656], ["C", 0.5, 0.3333, 0.3656], ["C", 0.6667, 0.6667, 0.3656], ["C", 0.8333, 0.0, 0.3656], ["C", 0.6667, 0.1667, 0.3656], ["C", 0.8333, 0.5, 0.3656], ["C", 0.0, 0.8333, 0.3656], ["C", 0.0, 0.3333, 0.3656], ["H", 0.1667, 0.6667, 0.3422], ["H", 0.3333, 0.0, 0.3422], ["H", 0.1667, 0.1667, 0.3422], ["H", 0.3333, 0.5, 0.3422], ["H", 0.5, 0.8333, 0.3422], ["H", 0.5, 0.3333, 0.3422], ["H", 0.6667, 0.6667, 0.3422], ["H", 0.8333, 0.0, 0.3422], ["H", 0.6667, 0.1667, 0.3422], ["H", 0.8333, 0.5, 0.3422], ["H", 0.0, 0.8333, 0.3422], ["H", 0.0, 0.3333, 0.3422], ["Si", 0.9996, 0.502, 0.0006], ["Si", 0.1687, 0.836, 0.9984], ["Si", 0.0037, 0.9982, 0.9969], ["Si", 0.1675, 0.3354, 0.0021], ["Si", 0.3303, 0.6648, 0.0008], ["Si", 0.3394, 0.1745, 0.9986], ["Si", 0.5002, 0.4993, 0.0028], ["Si", 0.6623, 0.8291, 0.9983], ["Si", 0.5012, 0.9968, 0.9998], ["Si", 0.6659, 0.3292, 0.0007], ["Si", 0.8315, 0.6676, 0.9982], ["Si", 0.8378, 0.1688, 0.999], ["C", 0.1661, 0.6687, 0.0136], ["C", 0.3363, 0.0041, 0.0123], ["C", 0.1683, 0.1657, 0.0127], ["C", 0.3337, 0.5011, 0.0152], ["C", 0.4991, 0.8309, 0.014], ["C", 0.5022, 0.333, 0.0149], ["C", 0.6673, 0.6681, 0.0139], ["C", 0.8346, 0.9984, 0.0112], ["C", 0.6687, 0.1635, 0.0134], ["C", 0.8316, 0.5002, 0.0129], ["C", 0.0004, 0.8328, 0.0125], ["C", 0.9998, 0.3345, 0.0145], ["Si", 0.1664, 0.6673, 0.055], ["Si", 0.3338, 0.001, 0.0544], ["Si", 0.1668, 0.1655, 0.0546], ["Si", 0.3334, 0.5006, 0.0559], ["Si", 0.5001, 0.8329, 0.0551], ["Si", 0.5001, 0.3326, 0.0556], ["Si", 0.6673, 0.6676, 0.0551], ["Si", 0.8337, 0.9995, 0.054], ["Si", 0.6671, 0.1658, 0.055], ["Si", 0.833, 0.5004, 0.0548], ["Si", 1.0, 0.8333, 0.0543], ["Si", 0.9996, 0.3333, 0.0554], ["C", 0.1667, 0.5, 0.0688], ["C", 0.3333, 0.8333, 0.0688], ["C", 0.1667, 1.0, 0.0688], ["C", 0.3333, 0.3333, 0.0688], ["C", 0.5, 0.6667, 0.0688], ["C", 0.5, 0.1667, 0.0688], ["C", 0.6667, 0.5, 0.0688], ["C", 0.8333, 0.8333, 0.0688], ["C", 0.6667, 1.0, 0.0688], ["C", 0.8333, 0.3333, 0.0688], ["C", 0.0, 0.6667, 0.0688], ["C", 0.0, 0.1667, 0.0688], ["Si", 0.1667, 0.5, 0.1102], ["Si", 0.3333, 0.8333, 0.1102], ["Si", 0.1667, 1.0, 0.1102], ["Si", 0.3333, 0.3333, 0.1102], ["Si", 0.5, 0.6667, 0.1102], ["Si", 0.5, 0.1667, 0.1102], ["Si", 0.6667, 0.5, 0.1102], ["Si", 0.8333, 0.8333, 0.1102], ["Si", 0.6667, 1.0, 0.1102], ["Si", 0.8333, 0.3333, 0.1102], ["Si", 0.0, 0.6667, 0.1102], ["Si", 0.0, 0.1667, 0.1102], ["C", 0.1667, 0.6667, 0.124], ["C", 0.3333, 0.0, 0.124], ["C", 0.1667, 0.1667, 0.124], ["C", 0.3333, 0.5, 0.124], ["C", 0.5, 0.8333, 0.124], ["C", 0.5, 0.3333, 0.124], ["C", 0.6667, 0.6667, 0.124], ["C", 0.8333, 0.0, 0.124], ["C", 0.6667, 0.1667, 0.124], ["C", 0.8333, 0.5, 0.124], ["C", 0.0, 0.8333, 0.124], ["C", 0.0, 0.3333, 0.124], ["Si", 0.1667, 0.6667, 0.1654], ["Si", 0.3333, 0.0, 0.1654], ["Si", 0.1667, 0.1667, 0.1654], ["Si", 0.3333, 0.5, 0.1654], ["Si", 0.5, 0.8333, 0.1654], ["Si", 0.5, 0.3333, 0.1654], ["Si", 0.6667, 0.6667, 0.1654], ["Si", 0.8333, 0.0, 0.1654], ["Si", 0.6667, 0.1667, 0.1654], ["Si", 0.8333, 0.5, 0.1654], ["Si", 0.0, 0.8333, 0.1654], ["Si", 0.0, 0.3333, 0.1654], ["C", 1.0, 0.5, 0.179], ["C", 0.1667, 0.8333, 0.179], ["C", 0.0, 0.0, 0.179], ["C", 0.1667, 0.3333, 0.179], ["C", 0.3333, 0.6667, 0.179], ["C", 0.3333, 0.1667, 0.179], ["C", 0.5, 0.5, 0.179], ["C", 0.6667, 0.8333, 0.179], ["C", 0.5, 1.0, 0.179], ["C", 0.6667, 0.3333, 0.179], ["C", 0.8333, 0.6667, 0.179], ["C", 0.8333, 0.1667, 0.179], ["Si", 1.0, 0.5, 0.2205], ["Si", 0.1667, 0.8333, 0.2205], ["Si", 0.0, 0.0, 0.2205], ["Si", 0.1667, 0.3333, 0.2205], ["Si", 0.3333, 0.6667, 0.2205], ["Si", 0.3333, 0.1667, 0.2205], ["Si", 0.5, 0.5, 0.2205], ["Si", 0.6667, 0.8333, 0.2205], ["Si", 0.5, 1.0, 0.2205], ["Si", 0.6667, 0.3333, 0.2205], ["Si", 0.8333, 0.6667, 0.2205], ["Si", 0.8333, 0.1667, 0.2205], ["C", 0.1667, 0.6667, 0.2343], ["C", 0.3333, 0.0, 0.2343], ["C", 0.1667, 0.1667, 0.2343], ["C", 0.3333, 0.5, 0.2343], ["C", 0.5, 0.8333, 0.2343], ["C", 0.5, 0.3333, 0.2343], ["C", 0.6667, 0.6667, 0.2343], ["C", 0.8333, 0.0, 0.2343], ["C", 0.6667, 0.1667, 0.2343], ["C", 0.8333, 0.5, 0.2343], ["C", 0.0, 0.8333, 0.2343], ["C", 0.0, 0.3333, 0.2343], ["H", 0.1667, 0.6667, 0.2577], ["H", 0.3333, 0.0, 0.2577], ["H", 0.1667, 0.1667, 0.2577], ["H", 0.3333, 0.5, 0.2577], ["H", 0.5, 0.8333, 0.2577], ["H", 0.5, 0.3333, 0.2577], ["H", 0.6667, 0.6667, 0.2577], ["H", 0.8333, 0.0, 0.2577], ["H", 0.6667, 0.1667, 0.2577], ["H", 0.8333, 0.5, 0.2577], ["H", 0.0, 0.8333, 0.2577], ["H", 0.0, 0.3333, 0.2577], ["O", 0.4113, 0.4904, 0.9195], ["O", 0.7755, 0.8861, 0.686], ["O", 0.8298, 0.674, 0.6988], ["Sc", 0.8149, 0.4934, 0.7254], ["Ge", 0.9162, 0.2276, 0.7255], ["Sc", 0.1601, 0.6416, 0.9104], ["O", 0.5186, 0.9121, 0.8049], ["O", 0.9674, 0.5162, 0.6918], ["Sc", 0.0122, 0.7104, 0.6692], ["O", 0.9846, 0.51, 0.6363], ["N", 0.1756, 0.8458, 0.8999], ["O", 0.4247, 0.08, 0.9183], ["Ge", 0.5608, 0.7841, 0.8198], ["Ge", 0.0633, 0.7771, 0.7666], ["N", 0.7058, 0.7362, 0.9015], ["O", 0.3284, 0.6725, 0.9645], ["N", 0.3342, 0.5461, 0.691], ["Sc", 0.9726, 0.1868, 0.7937], ["O", 0.76, 0.3622, 0.8533], ["N", 0.3507, 0.2, 0.9593], ["O", 0.8185, 0.1763, 0.8201], ["O", 0.0283, 0.0416, 0.8067], ["O", 0.4974, 0.5183, 0.6385], ["N", 0.6428, 0.8159, 0.9597], ["Sc", 0.1586, 0.5933, 0.7151], ["O", 0.3681, 0.7072, 0.7411], ["O", 0.9924, 0.2448, 0.8664], ["Ge", 0.3098, 0.3455, 0.9444], ["Ge", 0.1078, 0.7771, 0.863], ["Ge", 0.4622, 0.6139, 0.7548], ["O", 0.6599, 0.3289, 0.6365], ["O", 0.9826, 0.0046, 0.6337], ["O", 0.5197, 0.8634, 0.6862], ["Sc", 0.8277, 0.9153, 0.9332], ["N", 0.1684, 0.3481, 0.9651], ["O", 0.8602, 0.1879, 0.9626], ["Sc", 0.6313, 0.1681, 0.8318], ["Sc", 0.7113, 0.0, 0.662], ["Ge", 0.5353, 0.8497, 0.7239], ["N", 0.2716, 0.9187, 0.8421], ["O", 0.6597, 0.3104, 0.9651], ["O", 0.0112, 0.9917, 0.9605], ["Sc", 0.4476, 0.2964, 0.7714], ["Sc", 0.9034, 0.8781, 0.7158], ["Ge", 0.919, 0.8636, 0.8181], ["N", 0.9433, 0.7819, 0.8511], ["O", 0.1056, 0.3889, 0.8105], ["O", 0.6021, 0.0248, 0.8627], ["O", 0.815, 0.668, 0.9628], ["O", 0.4864, 0.6354, 0.7933], ["N", 0.603, 0.5303, 0.8566], ["O", 0.2014, 0.7792, 0.6946], ["O", 0.9178, 0.7474, 0.7896], ["Sc", 0.311, 0.4654, 0.8226], ["Sc", 0.4864, 0.2555, 0.6683], ["O", 0.4283, 0.6787, 0.8452], ["O", 0.077, 0.9103, 0.7426], ["Sc", 0.6452, 0.5797, 0.9356], ["O", 0.426, 0.0667, 0.6877], ["N", 0.2968, 0.2394, 0.6933], ["O", 0.2864, 0.415, 0.8658], ["O", 0.8384, 0.6765, 0.6373], ["Sc", 0.4067, 0.9608, 0.8844], ["Sc", 0.1967, 0.9912, 0.9339], ["O", 0.482, 0.2071, 0.8601], ["Ge", 0.7577, 0.7065, 0.8657], ["Sc", 0.248, 0.0271, 0.7128], ["Sc", 0.7002, 0.7004, 0.664], ["Ge", 0.3177, 0.5048, 0.6532], ["O", 0.3274, 0.1628, 0.6355], ["O", 0.6242, 0.7523, 0.7368], ["O", 0.8355, 0.0463, 0.905], ["O", 0.413, 0.7821, 0.9102], ["O", 0.6679, 0.8293, 0.6343], ["Sc", 0.3597, 0.8752, 0.6639], ["Sc", 0.3006, 0.1423, 0.836], ["Sc", 0.5905, 0.1905, 0.7292], ["O", 0.6011, 0.0151, 0.7394], ["O", 0.8234, 0.1787, 0.6348], ["O", 0.0177, 0.6209, 0.7463], ["Ge", 0.0143, 0.349, 0.9486], ["O", 0.062, 0.4178, 0.9138], ["N", 0.7439, 0.8421, 0.8342], ["O", 0.6721, 0.3372, 0.6935], ["O", 0.1475, 0.1078, 0.8629], ["O", 0.6394, 0.3852, 0.7524], ["O", 0.8414, 0.1797, 0.6897], ["O", 0.5008, 0.9809, 0.9637], ["O", 0.1766, 0.8465, 0.9629], ["Ge", 0.1485, 0.2507, 0.8814], ["O", 0.0649, 0.9483, 0.6863], ["O", 0.4888, 0.4847, 0.9675], ["N", 0.3778, 0.4271, 0.7477], ["O", 0.1745, 0.8298, 0.6369], ["O", 0.3345, 0.6673, 0.6356], ["Ge", 0.3562, 0.9246, 0.8075], ["O", 0.4521, 0.1192, 0.803], ["Sc", 0.9751, 0.4041, 0.8468], ["Ge", 0.5247, 0.2437, 0.9378], ["Ge", 0.287, 0.382, 0.7123], ["O", 0.1914, 0.2113, 0.9162], ["O", 0.5207, 0.9965, 0.635], ["Ge", 0.6189, 0.383, 0.8732], ["Sc", 0.1471, 0.1382, 0.6581], ["O", 0.1034, 0.3675, 0.7212], ["O", 0.8242, 0.3083, 0.7405], ["O", 0.0015, 0.4958, 0.9645], ["O", 0.3457, 0.3101, 0.8089], ["O", 0.3896, 0.1336, 0.7447], ["O", 0.929, 0.1055, 0.749], ["Ge", 0.4818, 0.8185, 0.9475], ["Sc", 0.8014, 0.0475, 0.8647], ["N", 0.6207, 0.3923, 0.9125], ["Sc", 0.8375, 0.3477, 0.6632], ["Sc", 0.4681, 0.6022, 0.884], ["N", 0.1779, 0.3381, 0.6381], ["O", 0.2347, 0.8222, 0.7801], ["N", 0.0948, 0.6007, 0.8661]]}, "structure_after_r2scan": {"lattice_angstrom": [[9.228, 5.328, 0.0], [-9.228, 5.328, 0.0], [0.0, 0.0, 45.683]], "sites_fractional": [["Si", 0.9966, 0.4997, 0.6003], ["Si", 0.1664, 0.8326, 0.6006], ["Si", 0.9964, 0.9991, 0.5994], ["Si", 0.1663, 0.3337, 0.6007], ["Si", 0.3326, 0.6679, 0.599], ["Si", 0.3303, 0.1641, 0.5997], ["Si", 0.4999, 0.5023, 0.6006], ["Si", 0.6667, 0.8315, 0.5987], ["Si", 0.504, 0.0004, 0.5999], ["Si", 0.6649, 0.3319, 0.6003], ["Si", 0.8351, 0.667, 0.5999], ["Si", 0.8313, 0.1666, 0.5992], ["C", 0.165, 0.6658, 0.5865], ["C", 0.3343, 0.9989, 0.5869], ["C", 0.1653, 0.1664, 0.586], ["C", 0.3339, 0.5012, 0.5864], ["C", 0.4999, 0.8326, 0.5859], ["C", 0.4983, 0.334, 0.5874], ["C", 0.6672, 0.6649, 0.5863], ["C", 0.8309, 0.9997, 0.5855], ["C", 0.6659, 0.1675, 0.5856], ["C", 0.831, 0.4991, 0.5862], ["C", 0.0006, 0.8332, 0.5864], ["C", 0.9996, 0.3339, 0.5868], ["Si", 0.166, 0.6663, 0.545], ["Si", 0.3333, 0.9995, 0.5451], ["Si", 0.1663, 0.1667, 0.5449], ["Si", 0.3335, 0.5, 0.5449], ["Si", 0.5, 0.8333, 0.5446], ["Si", 0.4998, 0.3338, 0.5452], ["Si", 0.6666, 0.6658, 0.5448], ["Si", 0.8328, 0.0001, 0.5446], ["Si", 0.6663, 0.1668, 0.5447], ["Si", 0.8328, 0.4996, 0.5449], ["Si", 0.0003, 0.8332, 0.545], ["Si", 1.0, 0.3335, 0.5451], ["C", 0.1667, 0.5, 0.5311], ["C", 0.3333, 0.8333, 0.5311], ["C", 0.1667, 1.0, 0.5311], ["C", 0.3333, 0.3333, 0.5311], ["C", 0.5, 0.6667, 0.5311], ["C", 0.5, 0.1667, 0.5311], ["C", 0.6667, 0.5, 0.5311], ["C", 0.8333, 0.8333, 0.5311], ["C", 0.6667, 1.0, 0.5311], ["C", 0.8333, 0.3333, 0.5311], ["C", 0.0, 0.6667, 0.5311], ["C", 0.0, 0.1667, 0.5311], ["Si", 0.1667, 0.5, 0.4896], ["Si", 0.3333, 0.8333, 0.4896], ["Si", 0.1667, 1.0, 0.4896], ["Si", 0.3333, 0.3333, 0.4896], ["Si", 0.5, 0.6667, 0.4896], ["Si", 0.5, 0.1667, 0.4896], ["Si", 0.6667, 0.5, 0.4896], ["Si", 0.8333, 0.8333, 0.4896], ["Si", 0.6667, 1.0, 0.4896], ["Si", 0.8333, 0.3333, 0.4896], ["Si", 0.0, 0.6667, 0.4896], ["Si", 0.0, 0.1667, 0.4896], ["C", 0.1667, 0.6667, 0.4758], ["C", 0.3333, 0.0, 0.4758], ["C", 0.1667, 0.1667, 0.4758], ["C", 0.3333, 0.5, 0.4758], ["C", 0.5, 0.8333, 0.4758], ["C", 0.5, 0.3333, 0.4758], ["C", 0.6667, 0.6667, 0.4758], ["C", 0.8333, 0.0, 0.4758], ["C", 0.6667, 0.1667, 0.4758], ["C", 0.8333, 0.5, 0.4758], ["C", 0.0, 0.8333, 0.4758], ["C", 0.0, 0.3333, 0.4758], ["Si", 0.1667, 0.6667, 0.4345], ["Si", 0.3333, 0.0, 0.4345], ["Si", 0.1667, 0.1667, 0.4345], ["Si", 0.3333, 0.5, 0.4345], ["Si", 0.5, 0.8333, 0.4345], ["Si", 0.5, 0.3333, 0.4345], ["Si", 0.6667, 0.6667, 0.4345], ["Si", 0.8333, 0.0, 0.4345], ["Si", 0.6667, 0.1667, 0.4345], ["Si", 0.8333, 0.5, 0.4345], ["Si", 0.0, 0.8333, 0.4345], ["Si", 0.0, 0.3333, 0.4345], ["C", 1.0, 0.5, 0.4209], ["C", 0.1667, 0.8333, 0.4209], ["C", 0.0, 0.0, 0.4209], ["C", 0.1667, 0.3333, 0.4209], ["C", 0.3333, 0.6667, 0.4209], ["C", 0.3333, 0.1667, 0.4209], ["C", 0.5, 0.5, 0.4209], ["C", 0.6667, 0.8333, 0.4209], ["C", 0.5, 1.0, 0.4209], ["C", 0.6667, 0.3333, 0.4209], ["C", 0.8333, 0.6667, 0.4209], ["C", 0.8333, 0.1667, 0.4209], ["Si", 1.0, 0.5, 0.3794], ["Si", 0.1667, 0.8333, 0.3794], ["Si", 0.0, 0.0, 0.3794], ["Si", 0.1667, 0.3333, 0.3794], ["Si", 0.3333, 0.6667, 0.3794], ["Si", 0.3333, 0.1667, 0.3794], ["Si", 0.5, 0.5, 0.3794], ["Si", 0.6667, 0.8333, 0.3794], ["Si", 0.5, 1.0, 0.3794], ["Si", 0.6667, 0.3333, 0.3794], ["Si", 0.8333, 0.6667, 0.3794], ["Si", 0.8333, 0.1667, 0.3794], ["C", 0.1667, 0.6667, 0.3656], ["C", 0.3333, 0.0, 0.3656], ["C", 0.1667, 0.1667, 0.3656], ["C", 0.3333, 0.5, 0.3656], ["C", 0.5, 0.8333, 0.3656], ["C", 0.5, 0.3333, 0.3656], ["C", 0.6667, 0.6667, 0.3656], ["C", 0.8333, 0.0, 0.3656], ["C", 0.6667, 0.1667, 0.3656], ["C", 0.8333, 0.5, 0.3656], ["C", 0.0, 0.8333, 0.3656], ["C", 0.0, 0.3333, 0.3656], ["H", 0.1667, 0.6667, 0.3422], ["H", 0.3333, 0.0, 0.3422], ["H", 0.1667, 0.1667, 0.3422], ["H", 0.3333, 0.5, 0.3422], ["H", 0.5, 0.8333, 0.3422], ["H", 0.5, 0.3333, 0.3422], ["H", 0.6667, 0.6667, 0.3422], ["H", 0.8333, 0.0, 0.3422], ["H", 0.6667, 0.1667, 0.3422], ["H", 0.8333, 0.5, 0.3422], ["H", 0.0, 0.8333, 0.3422], ["H", 0.0, 0.3333, 0.3422], ["Si", 0.0016, 0.5016, 0.0002], ["Si", 0.1671, 0.8329, 0.999], ["Si", 0.0013, 0.9954, 0.9974], ["Si", 0.1683, 0.3344, 0.0015], ["Si", 0.3309, 0.666, 0.0011], ["Si", 0.3381, 0.1692, 0.9997], ["Si", 0.499, 0.4989, 0.002], ["Si", 0.6631, 0.8325, 0.9984], ["Si", 0.5013, 0.0001, 0.0008], ["Si", 0.6648, 0.3319, 0.0017], ["Si", 0.8306, 0.6671, 0.9985], ["Si", 0.837, 0.169, 0.9991], ["C", 0.1658, 0.6671, 0.0139], ["C", 0.3348, 0.0009, 0.0132], ["C", 0.1674, 0.1646, 0.0127], ["C", 0.3333, 0.5012, 0.0148], ["C", 0.4991, 0.8332, 0.014], ["C", 0.5004, 0.3329, 0.0153], ["C", 0.6664, 0.6683, 0.0135], ["C", 0.8346, 0.9996, 0.0116], ["C", 0.6688, 0.166, 0.0135], ["C", 0.8335, 0.5009, 0.0127], ["C", 0.9995, 0.8311, 0.0129], ["C", 0.0007, 0.3341, 0.0141], ["Si", 0.1662, 0.6668, 0.0551], ["Si", 0.3334, 0.0003, 0.0548], ["Si", 0.1666, 0.1655, 0.0546], ["Si", 0.3333, 0.5004, 0.0556], ["Si", 0.5, 0.8332, 0.0552], ["Si", 0.4997, 0.3328, 0.0558], ["Si", 0.667, 0.6675, 0.0548], ["Si", 0.8338, 0.9997, 0.0541], ["Si", 0.6672, 0.1662, 0.0551], ["Si", 0.8336, 0.5008, 0.0547], ["Si", 0.9996, 0.8327, 0.0544], ["Si", 1.0, 0.3333, 0.0552], ["C", 0.1667, 0.5, 0.0688], ["C", 0.3333, 0.8333, 0.0688], ["C", 0.1667, 1.0, 0.0688], ["C", 0.3333, 0.3333, 0.0688], ["C", 0.5, 0.6667, 0.0688], ["C", 0.5, 0.1667, 0.0688], ["C", 0.6667, 0.5, 0.0688], ["C", 0.8333, 0.8333, 0.0688], ["C", 0.6667, 1.0, 0.0688], ["C", 0.8333, 0.3333, 0.0688], ["C", 0.0, 0.6667, 0.0688], ["C", 0.0, 0.1667, 0.0688], ["Si", 0.1667, 0.5, 0.1102], ["Si", 0.3333, 0.8333, 0.1102], ["Si", 0.1667, 1.0, 0.1102], ["Si", 0.3333, 0.3333, 0.1102], ["Si", 0.5, 0.6667, 0.1102], ["Si", 0.5, 0.1667, 0.1102], ["Si", 0.6667, 0.5, 0.1102], ["Si", 0.8333, 0.8333, 0.1102], ["Si", 0.6667, 1.0, 0.1102], ["Si", 0.8333, 0.3333, 0.1102], ["Si", 0.0, 0.6667, 0.1102], ["Si", 0.0, 0.1667, 0.1102], ["C", 0.1667, 0.6667, 0.124], ["C", 0.3333, 0.0, 0.124], ["C", 0.1667, 0.1667, 0.124], ["C", 0.3333, 0.5, 0.124], ["C", 0.5, 0.8333, 0.124], ["C", 0.5, 0.3333, 0.124], ["C", 0.6667, 0.6667, 0.124], ["C", 0.8333, 0.0, 0.124], ["C", 0.6667, 0.1667, 0.124], ["C", 0.8333, 0.5, 0.124], ["C", 0.0, 0.8333, 0.124], ["C", 0.0, 0.3333, 0.124], ["Si", 0.1667, 0.6667, 0.1654], ["Si", 0.3333, 0.0, 0.1654], ["Si", 0.1667, 0.1667, 0.1654], ["Si", 0.3333, 0.5, 0.1654], ["Si", 0.5, 0.8333, 0.1654], ["Si", 0.5, 0.3333, 0.1654], ["Si", 0.6667, 0.6667, 0.1654], ["Si", 0.8333, 0.0, 0.1654], ["Si", 0.6667, 0.1667, 0.1654], ["Si", 0.8333, 0.5, 0.1654], ["Si", 0.0, 0.8333, 0.1654], ["Si", 0.0, 0.3333, 0.1654], ["C", 1.0, 0.5, 0.179], ["C", 0.1667, 0.8333, 0.179], ["C", 0.0, 0.0, 0.179], ["C", 0.1667, 0.3333, 0.179], ["C", 0.3333, 0.6667, 0.179], ["C", 0.3333, 0.1667, 0.179], ["C", 0.5, 0.5, 0.179], ["C", 0.6667, 0.8333, 0.179], ["C", 0.5, 1.0, 0.179], ["C", 0.6667, 0.3333, 0.179], ["C", 0.8333, 0.6667, 0.179], ["C", 0.8333, 0.1667, 0.179], ["Si", 1.0, 0.5, 0.2205], ["Si", 0.1667, 0.8333, 0.2205], ["Si", 0.0, 0.0, 0.2205], ["Si", 0.1667, 0.3333, 0.2205], ["Si", 0.3333, 0.6667, 0.2205], ["Si", 0.3333, 0.1667, 0.2205], ["Si", 0.5, 0.5, 0.2205], ["Si", 0.6667, 0.8333, 0.2205], ["Si", 0.5, 1.0, 0.2205], ["Si", 0.6667, 0.3333, 0.2205], ["Si", 0.8333, 0.6667, 0.2205], ["Si", 0.8333, 0.1667, 0.2205], ["C", 0.1667, 0.6667, 0.2343], ["C", 0.3333, 0.0, 0.2343], ["C", 0.1667, 0.1667, 0.2343], ["C", 0.3333, 0.5, 0.2343], ["C", 0.5, 0.8333, 0.2343], ["C", 0.5, 0.3333, 0.2343], ["C", 0.6667, 0.6667, 0.2343], ["C", 0.8333, 0.0, 0.2343], ["C", 0.6667, 0.1667, 0.2343], ["C", 0.8333, 0.5, 0.2343], ["C", 0.0, 0.8333, 0.2343], ["C", 0.0, 0.3333, 0.2343], ["H", 0.1667, 0.6667, 0.2577], ["H", 0.3333, 0.0, 0.2577], ["H", 0.1667, 0.1667, 0.2577], ["H", 0.3333, 0.5, 0.2577], ["H", 0.5, 0.8333, 0.2577], ["H", 0.5, 0.3333, 0.2577], ["H", 0.6667, 0.6667, 0.2577], ["H", 0.8333, 0.0, 0.2577], ["H", 0.6667, 0.1667, 0.2577], ["H", 0.8333, 0.5, 0.2577], ["H", 0.0, 0.8333, 0.2577], ["H", 0.0, 0.3333, 0.2577], ["O", 0.4212, 0.4205, 0.9174], ["O", 0.7624, 0.8675, 0.6876], ["O", 0.8397, 0.6671, 0.6968], ["Sc", 0.8151, 0.4815, 0.7241], ["Ge", 0.9147, 0.2123, 0.7252], ["Sc", 0.1631, 0.6372, 0.9148], ["O", 0.5093, 0.8736, 0.8082], ["O", 0.962, 0.4896, 0.6915], ["Sc", 0.0024, 0.6709, 0.6658], ["O", 0.9812, 0.5021, 0.6362], ["N", 0.1571, 0.8201, 0.9012], ["O", 0.3987, 0.0513, 0.9177], ["Ge", 0.5535, 0.7455, 0.8223], ["Ge", 0.059, 0.7551, 0.7656], ["N", 0.6947, 0.6631, 0.9034], ["O", 0.3327, 0.6791, 0.9648], ["N", 0.3323, 0.5435, 0.6911], ["Sc", 0.9663, 0.1539, 0.7947], ["O", 0.7689, 0.3172, 0.8539], ["N", 0.3492, 0.1795, 0.9607], ["O", 0.8043, 0.1055, 0.8201], ["O", 0.0157, 0.0055, 0.8077], ["O", 0.4986, 0.5189, 0.6384], ["N", 0.6474, 0.8318, 0.9603], ["Sc", 0.1559, 0.5788, 0.7143], ["O", 0.3623, 0.6958, 0.7417], ["O", 0.9841, 0.1988, 0.8696], ["Ge", 0.3007, 0.3117, 0.9446], ["Ge", 0.1058, 0.7518, 0.8638], ["Ge", 0.4569, 0.6044, 0.7555], ["O", 0.6614, 0.3252, 0.6364], ["O", 0.9903, 0.0015, 0.6345], ["O", 0.5138, 0.86, 0.6873], ["Sc", 0.8173, 0.8481, 0.9351], ["N", 0.1688, 0.3407, 0.9637], ["O", 0.8537, 0.1903, 0.9627], ["Sc", 0.6329, 0.1209, 0.8314], ["Sc", 0.7053, 0.9858, 0.6627], ["Ge", 0.5298, 0.8399, 0.7247], ["N", 0.2676, 0.8892, 0.8426], ["O", 0.653, 0.326, 0.9658], ["O", 0.002, 0.9769, 0.9615], ["Sc", 0.451, 0.2979, 0.7706], ["Sc", 0.9014, 0.885, 0.7185], ["Ge", 0.9091, 0.8254, 0.8183], ["N", 0.9375, 0.7401, 0.8502], ["O", 0.0893, 0.3507, 0.8151], ["O", 0.6027, 0.9877, 0.8652], ["O", 0.8119, 0.6652, 0.9626], ["O", 0.477, 0.6062, 0.7942], ["N", 0.6065, 0.478, 0.8563], ["O", 0.1863, 0.7546, 0.6923], ["O", 0.9089, 0.7194, 0.7879], ["Sc", 0.2967, 0.4302, 0.8231], ["Sc", 0.4846, 0.2426, 0.6677], ["O", 0.4262, 0.6322, 0.8478], ["O", 0.0756, 0.8902, 0.7421], ["Sc", 0.646, 0.5109, 0.9368], ["O", 0.41, 0.052, 0.6886], ["N", 0.3184, 0.2497, 0.6922], ["O", 0.2746, 0.3663, 0.8658], ["O", 0.8396, 0.6698, 0.6363], ["Sc", 0.4049, 0.9423, 0.8837], ["Sc", 0.1836, 0.9725, 0.9332], ["O", 0.486, 0.1627, 0.8605], ["Ge", 0.7563, 0.6596, 0.8666], ["Sc", 0.2458, 0.0349, 0.714], ["Sc", 0.7065, 0.693, 0.6641], ["Ge", 0.3224, 0.5067, 0.653], ["O", 0.3247, 0.1585, 0.6357], ["O", 0.6203, 0.7457, 0.739], ["O", 0.8603, 0.9598, 0.9003], ["O", 0.41, 0.785, 0.9124], ["O", 0.6701, 0.8239, 0.6346], ["Sc", 0.3516, 0.8671, 0.664], ["Sc", 0.3111, 0.1171, 0.8352], ["Sc", 0.5897, 0.1803, 0.7299], ["O", 0.591, 0.0017, 0.7415], ["O", 0.8211, 0.1663, 0.635], ["O", 0.0162, 0.6002, 0.7454], ["Ge", 0.0116, 0.3408, 0.9479], ["O", 0.0462, 0.403, 0.9125], ["N", 0.7341, 0.7951, 0.8361], ["O", 0.6699, 0.3172, 0.6935], ["O", 0.1573, 0.0665, 0.8633], ["O", 0.6425, 0.3776, 0.7517], ["O", 0.8357, 0.1631, 0.69], ["O", 0.5072, 0.9983, 0.9638], ["O", 0.1738, 0.8366, 0.9636], ["Ge", 0.1402, 0.1984, 0.8814], ["O", 0.0623, 0.0022, 0.693], ["O", 0.4858, 0.481, 0.9668], ["N", 0.372, 0.4185, 0.7478], ["O", 0.169, 0.8234, 0.6368], ["O", 0.3344, 0.6668, 0.6358], ["Ge", 0.3499, 0.8922, 0.8081], ["O", 0.4538, 0.0851, 0.8038], ["Sc", 0.9879, 0.3822, 0.8561], ["Ge", 0.5201, 0.1993, 0.9394], ["Ge", 0.291, 0.3795, 0.7115], ["O", 0.173, 0.1728, 0.9179], ["O", 0.5161, 0.9944, 0.6358], ["Ge", 0.6286, 0.3357, 0.8735], ["Sc", 0.1479, 0.1467, 0.6587], ["O", 0.1021, 0.3501, 0.7209], ["O", 0.8226, 0.292, 0.7408], ["O", 0.0115, 0.496, 0.9639], ["O", 0.3386, 0.2806, 0.8086], ["O", 0.3882, 0.1308, 0.7459], ["O", 0.9213, 0.0799, 0.7473], ["Ge", 0.4861, 0.8271, 0.9479], ["Sc", 0.7994, 0.0018, 0.8646], ["N", 0.639, 0.335, 0.9128], ["Sc", 0.8306, 0.3278, 0.6629], ["Sc", 0.4713, 0.5355, 0.8826], ["N", 0.1792, 0.3413, 0.6383], ["O", 0.2254, 0.7938, 0.781], ["N", 0.1093, 0.5857, 0.8695]]}, "definitions": "The barrier for holes is the channel's valence edge less the insulator's, and that for electrons is the insulator's conduction edge less the channel's. By our own rule, the glass's valence edge passes over one filled level for every 20 anions, which in oxides usually puts it 0.2 to 0.7 eV under the highest, and with nitrogen can put it further. Its conduction edge passes over up to as many empty levels that are spread over fewer than ten atoms.", "run_times": ["r²SCAN and HSE06 on the channel's crystal (8 atoms): 8 s on 16 vCPUs (Intel Xeon).", "melt, quench and vibrations of the glass with PET-MAD, 6 runs (114 atoms): 2,421 to 2,830 s each on 4 vCPUs (AMD EPYC).", "r²SCAN relaxation of the glass in the DFT code, 6 runs (114 atoms): 245 to 804 s each on 16 vCPUs (AMD EPYC, Intel Xeon).", "levels of the glass in the DFT code, once with HSE06 and twice with dielectric-dependent PBE0, 6 runs (114 atoms): 308 to 1,534 s each on 16 vCPUs (AMD EPYC, Intel Xeon).", "melt and quench of the insulator on the channel with PET-MAD, 10 runs (286 atoms): 560 to 1,545 s each on 16 vCPUs (AMD EPYC, Intel Xeon).", "r²SCAN relaxation of the stack in the DFT code, 10 runs (382 atoms): 212 to 466 s each on 16 vCPUs (AMD EPYC, Intel Xeon)."]}